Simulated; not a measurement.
{"formula": "Ca2YSbO6", "space_group": "R-3", "property": "effective masses", "method": {"name": "r²SCAN without spin–orbit coupling or phonons, as the bare bands' conductivity masses, averaged over each edge's carriers at 300 K", "program": "The DFT code and BoltzTraP2 26.3.1", "known_error": "In our tests against HSE06 with spin–orbit coupling, r²SCAN's mean masses were 8% off for the electrons of 12 semiconductors and 13% off for the holes of nine, which were mostly too light."}, "notes": ["A carrier's mass is the harmonic mean over directions.", "The distance to the next band is the least at one k-point, among the states within 0.1 eV of the edge.", "Coordinates of k are in the reciprocal axes of the conventional cell.", "The remaining notes are on the crystal's structure and ground state.", "The gap in r²SCAN is typically 20 to 30% too narrow, by our tests."], "values": {"electron_mass_mₑ": 0.47, "electron_masses_by_direction_mₑ": {"in the ab plane": 0.49, "along c": 0.43}, "electron_density_of_states_mass_mₑ": 0.46, "effective_density_of_conduction_states_at_300_K_per_cm3": 7.8e+18, "conduction_bottom_at": "Γ", "distance_to_the_next_conduction_band_eV": 1.07, "hole_mass_mₑ": 2.5, "hole_masses_by_direction_mₑ": {"in the ab plane": 2.3, "along c": 3.0}, "hole_density_of_states_mass_mₑ": 5.4, "effective_density_of_valence_states_at_300_K_per_cm3": 3.2e+20, "valence_top_at": "zone-boundary point k = (0.5, 0, 0.5)", "distance_to_the_next_valence_band_eV": 0.13}, "structure": {"cell": {"a": 5.765, "c": 13.951}, "sites": [["Ca", "6c", 0, 0, 0.2703], ["Y", "3a", 0, 0, 0], ["Sb", "3b", 0, 0, 0.5], ["O", "18f", 0.0331, 0.416, 0.2506]], "relaxed_in": "r²SCAN", "starting_structure": "a calculated one, made by putting other elements into a structure from the Materials Project or the Crystallography Open Database and relaxing it with the learned potential PET-OMat"}, "ground_state": {"method": "r²SCAN", "program": "dft", "energy_above_hull_meV_per_atom": 26, "magnetic_order": "none"}, "notes_on_the_results": {"notes": ["The remaining notes are on the crystal's structure and ground state.", "The crystal lies 26 meV per atom above another structure of this formula, one from our own calculations in space group P2_1/c."]}, "run_times": {"this_property": ["r²SCAN single point with band energies, 2 runs (10 atoms, 4×4×4 k-mesh): 7 s (bands at 28 k-points) and 14 s (bands at 60 k-points) on 4 vCPUs (AMD EPYC).", "r²SCAN single point with band energies, 4 runs (10 atoms, 4×4×4 k-mesh): from 8 s (bands at 300 k-points) to 11 s (bands at 320 k-points) on 16 vCPUs (AMD EPYC), summing to 37 s.", "BoltzTraP2, band interpolation and Boltzmann transport (10 atoms, 7 bands, 609 irreducible k-points): 31 s on 4 vCPUs (AMD EPYC).", "Together these used 13 vCPU-minutes."]}}